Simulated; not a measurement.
{"formula": "C15H16ClN3O4", "space_group": "P-1", "property": "Bader charges", "method": {"name": "r²SCAN+rVV10, with Bader's analysis of the density", "program": "our DFT code", "known_error": "In our tests on over 100 crystals, our DFT code's and VASP's mean charges of an element differed by 0.01 e in the median, and by about 0.3 e at most, in perchlorates, where our DFT code's match a calculation with all the electrons."}, "notes": ["Sites are numbered by element in the order of the structure's list, and are given only where an element's atoms differ by 0.05 e or more.", "A Bader charge is not an oxidation state: in a salt it's usually smaller, and in an alloy it also counts how the atoms share the space.", "Our own script averages the atoms' charges, and gives any maximum of the density on a bond between two like atoms of a non-metal or metalloid to those atoms.", "The remaining notes are on the crystal's structure and ground state.", "In a crystal of molecules, the gap in r²SCAN+rVV10 was typically 35 to 45% narrower than by G₀W₀ in our tests."], "values": {"mean_charges_e": {"C": 0.19, "H": 0.13, "O": -1.05, "N": -1.32, "Cl": 3.3}, "charges_of_unlike_sites_e": {"C1": -0.02, "C2": -0.04, "C3": -0.01, "C4": -0.05, "C5": 0.03, "C6": -0.01, "C7": 0.48, "C8": 0.34, "C9": -0.05, "C10": 0.88, "C11": -0.01, "C12": 0.37, "C13": 0.03, "C14": -0.03, "C15": 0.94, "H1": 0.04, "H2": 0.04, "H3": 0.03, "H4": 0.02, "H5": 0.07, "H6": 0.16, "H7": 0.13, "H8": 0.13, "H9": 0.45, "H10": 0.55, "H11": 0.04, "H12": 0.14, "H13": 0.03, "H14": 0.15, "H15": 0.04, "H16": 0.02, "N1": -1.25, "N2": -1.36, "N3": -1.37}, "mean_basin_volumes_Å3": {"C": 10.3, "H": 6.0, "O": 17.2, "N": 12.4, "Cl": 5.5}}, "structure": {"cell": {"a": 8.505, "b": 8.566, "c": 11.506, "alpha": 70.51, "beta": 73.29, "gamma": 73.05}, "sites": [["C", "2i", -0.0065, 0.1123, 0.1118], ["C", "2i", 0.0625, 0.3257, 0.9031], ["C", "2i", 0.1105, 0.2149, 0.0132], ["C", "2i", 0.1682, 0.4256, 0.8136], ["C", "2i", 0.2703, 0.1039, 0.6542], ["C", "2i", 0.262, 0.9975, 0.586], ["C", "2i", 0.2784, 0.3095, 0.2556], ["C", "2i", 0.2698, 0.2046, 0.0315], ["C", "2i", 0.3256, 0.4131, 0.8335], ["C", "2i", 0.3548, 0.1629, 0.2216], ["C", "2i", 0.3801, 0.3021, 0.9413], ["C", "2i", 0.3924, 0.0589, 0.7217], ["C", "2i", 0.3778, 0.8474, 0.5853], ["C", "2i", 0.4462, 0.7169, 0.0416], ["C", "2i", 0.4974, 0.1938, 0.3468], ["H", "2i", 0.0268, 0.865, 0.7964], ["H", "2i", 0.0599, 0.6677, 0.1117], ["H", "2i", 0.0409, 0.9753, 0.1252], ["H", "2i", 0.1285, 0.855, 0.9136], ["H", "2i", 0.1308, 0.5095, 0.7272], ["H", "2i", 0.1673, 0.4012, 0.2321], ["H", "2i", 0.1641, 0.035, 0.5331], ["H", "2i", 0.1788, 0.2219, 0.6547], ["H", "2i", 0.257, -0.0009, 0.1896], ["H", "2i", 0.3362, 0.4212, 0.3751], ["H", "2i", 0.3649, 0.6689, 0.1316], ["H", "2i", 0.3765, 0.7628, 0.5338], ["H", "2i", 0.3908, 0.8505, 0.0024], ["H", "2i", 0.407, 0.1322, 0.7769], ["H", "2i", 0.411, 0.4861, 0.7619], ["H", "2i", 0.4456, 0.6484, 0.9766], ["O", "2i", 0.0159, 0.6849, 0.5244], ["O", "2i", 0.1218, 0.6621, 0.3146], ["O", "2i", 0.1869, 0.8686, 0.3775], ["O", "2i", 0.3063, 0.5769, 0.4547], ["N", "2i", 0.3233, 0.0909, 0.1417], ["N", "2i", 0.3671, 0.3272, 0.3307], ["N", "2i", 0.4925, 0.0902, 0.2796], ["Cl", "2i", 0.1555, 0.6988, 0.4182]], "relaxed_in": "r²SCAN+rVV10", "starting_structure": "a measured one from the Crystallography Open Database"}, "ground_state": {"method": "r²SCAN+rVV10", "program": "our DFT code", "energy_above_hull_meV_per_atom": 416, "magnetic_order": "none"}, "run_times": {"this_property": ["Our DFT code, r²SCAN+rVV10 single point with Bader charges (78 atoms, 60 k-points): 47 s on 16 vCPUs (AMD EPYC)."]}}